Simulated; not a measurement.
{"formula": "Mg4SnSe6", "space_group": "Cc", "property": "point defect", "of": {"defect": "Sb on Sn's site"}, "method": {"name": "r²SCAN+rVV10 supercell at one k-point, searched from several starting structures in PBEsol, corrected for its size, and set against HSE06's band edges", "program": "VASP 6.6.1, with our DFT code for the band edges and the permittivity, and pydefect 0.10.1 for the correction"}, "notes": ["Charges from +1 to −1 were calculated, in a supercell of 66 atoms whose images lie 12.8 Å apart. There, at one mean-value k-point, away from Γ, VASP relaxed eleven defect structures with PBEsol, and then, with r²SCAN+rVV10, the best at each charge that the defect held. A relaxation stops, often at its first step in the second functional, once it is predicted to gain under 4 meV more in the first or 8 meV in the second, and that gain is counted. One that runs out of steps may have up to 50 meV left. The size correction (after Kumagai and Oba) uses a static permittivity of 9.3 to 11.1 by axis.", "The remaining notes are on the crystal's structure and ground state.", "The gap in r²SCAN+rVV10 is typically 20 to 30% too narrow, by our tests."], "caution": "Some of these results are doubtful; see the notes after them.", "values": {"host_band_gap_eV": 2.68, "stable_charges": [1, -1], "further_charges_may_be_stable": true, "transition_levels": [{"charges": "+1/-1", "above_valence_band_eV": 1.81, "below_conduction_band_eV": 0.87}], "formation_energy_with_fermi_level_at_valence_band_top_eV": {"+1": -0.85, "0": 0.97, "-1": 2.77}, "formation_energy_with_fermi_level_in_mid_gap_eV": 0.49, "growth_for_these_energies": {"favours_the_defect": "most", "chemical_potentials_from_elements_at_0_K_eV": {"Sb": -0.62, "Sn": -1.2}, "in_equilibrium_with": ["the phases into which the crystal would decompose, in its place", "solid MgSe from the Materials Project", "solid SnSe₂ from the Materials Project", "solid MgSe₂ from the Materials Project", "solid Sb₂Se₃ from the Materials Project"]}, "capture_of_a_carrier": {"charge_before": -1, "captures": "hole", "zero_phonon_line_eV": 1.8, "relaxation_energy_eV": 0.61, "mean_phonon_energy_meV": 19, "huang_rhys_factor": 32.5, "classical_barrier_to_nonradiative_capture_eV": 0.59, "emission_peak_if_radiative_eV": 1.2, "emission_width_at_300_K_eV": 0.43}}, "structure": {"cell": {"a": 12.886, "b": 7.339, "c": 13.01, "beta": 108.16}, "sites": [["Mg", "4a", 0, 0.1007, 0], ["Mg", "4a", 0.1253, 0.1031, 0.7897], ["Mg", "4a", 0.152, 0.3814, 0.4848], ["Mg", "4a", 0.3499, 0.1494, 0.1223], ["Sn", "4a", 0.4153, 0.2772, 0.7435], ["Se", "4a", 0.0331, 0.2228, 0.5891], ["Se", "4a", 0.1172, 0.2661, 0.2883], ["Se", "4a", 0.1707, 0.266, 0.9825], ["Se", "4a", 0.3288, 0.0164, 0.8035], ["Se", "4a", 0.345, 0.2156, 0.5418], ["Se", "4a", 0.3928, 0.4018, 0.2919]], "relaxed_in": "r²SCAN+rVV10", "starting_structure": "a calculated one from the Alexandria database"}, "ground_state": {"method": "r²SCAN+rVV10", "program": "our DFT code", "energy_above_hull_meV_per_atom": 100, "magnetic_order": "none"}, "notes_on_the_results": {"notes": ["Aligned by the mean electrostatic potential, HSE06's valence-band top lies 0.32 eV below r²SCAN+rVV10's, and its conduction-band bottom 0.15 eV above r²SCAN+rVV10's, whose gap is 2.22 eV with the supercell's settings. These values leave out spin–orbit coupling, which narrows the ground state's gap by 0.07 eV. Unless it is said below, a deep level stays put while those edges move, so its depth changes by that edge's shift.", "The level (+1/−1) takes more than one electron at once, but there the charge 0 lies 0.01 eV higher, so near that a negative U isn't shown.", "At a charge of +1, it has 4 Se at 2.47 to 2.52 Å, where Sn had 4 Se at 2.46 to 2.54 Å. At a charge of −1, it has 4 Se at 2.61 to 2.78 Å, where Sn had 4 Se at 2.46 to 2.54 Å, and lies 0.6 Å off the site, and one Se atom has moved 0.8 Å away from the defect's site.", "These energies put the crystal 100 meV per atom above its competing phases of other formulas, so it is taken as level with them, which narrows the chemical potentials' range or fixes them.", "At a charge of −1 the defect can capture a hole from the valence-band top, which frees 1.80 eV. The atoms then move, by 8.9 amu^½ Å in mass-weighted distance, and give 0.61 eV to phonons, so the emission peaks at 1.20 eV. Of that relaxation, 0.13 eV is the correction for the cell's size, mostly for the ions' polarisation beyond it. The motion and its forces are only those within the cell. By the forces that set off that motion, the phonons' mean energy is 19 meV, and so the Huang–Rhys factor is 32. That makes the band 0.25 eV wide at half its height in the cold, and 0.43 eV at 300 K. The two states' parabolas cross 0.59 eV up, which is the classical barrier to capture without light. Any error in HSE06's gap passes into these energies. This capture is at the level (0/−1), 1.80 eV above the valence-band top and 0.88 eV below the conduction-band bottom. That isn't among the levels above, since the state at a charge of 0 misses being stable by 0.01 eV where it comes nearest. In that state, with one unpaired electron and 72% of the atoms' spin on two Se and one Sb, it has 4 Se at 2.55 to 2.62 Å, where Sn had 4 Se at 2.46 to 2.54 Å. Stiff modes rule the phonons' mean energy, so the Huang–Rhys factor is a lower bound. The hole is taken from its band's edge, though by this method it first traps itself in this crystal, by 0.31 eV, which would lower the zero-phonon line by as much. In our tests in GaN, this method's emission peaks were 0.15 to 0.9 eV too low.", "With the Fermi level less than 0.85 eV above the valence-band top its energy is below zero, so it would form until it had pushed the Fermi level back. No growth is in equilibrium with so unstable a crystal. Its own atoms' chemical potentials are on average 0.10 eV higher than those that are used, and one element's may be many times that, which would shift the formation energies, but not the levels.", "Only the nearest neighbours are listed, so longer bonds may be left out. HSE06 often makes so wide a gap too narrow, by a few tenths of an eV or, in the widest, by over 2 eV, so levels may lie further from one edge or both than is given, and one just inside the true gap may be missed. The edges' error also passes into the formation energies of charged states, and of those with a shallow or localised carrier."], "on_the_method": {"known_error": "Twenty donors' levels were 0.15 eV from measured ones on average, but the seven deeper than 0.1 eV were 0.4 off and the worst 1.4; formation energies were 0.5 eV off for Schottky and Frenkel pairs, nearly all in halides, and a like calculation of neutral oxygen vacancies was 0.8 eV off."}}, "run_times": {"this_property": ["Our DFT code, r²SCAN single point (22 atoms, 18 k-points): 14 s on 4 vCPUs (AMD EPYC).", "Our DFT code, r²SCAN single point (22 atoms, 64 k-points): 22 s on 16 vCPUs (Intel Xeon).", "Our DFT code, r²SCAN single point with band energies, 4 runs (22 atoms): from 17 s (32 k-points, bands at 4 k-points) to 44 s (18 k-points, bands at 61 k-points) on 16 vCPUs (Intel Xeon), summing to 1.9 min.", "Our DFT code, HSE06 single point with band energies (22 atoms, 18 k-points, bands at 1 k-point): 2.5 min on 32 vCPUs (Intel Xeon).", "Our DFT code, r²SCAN DFPT Γ-point phonons, permittivity and Born charges with their ground state (22 atoms, 30 k-points, further k-points of its own for the field's response): 5.4 min on 16 vCPUs (Intel Xeon).", "pydefect, finite-size charge corrections, 11 runs: 2 to 3 s each on 4 vCPUs (Intel Xeon), summing to 28 s.", "Its runs, timed or not, include those on the perfect crystal, and any on an element, but not those behind its hull of competing phases."]}}